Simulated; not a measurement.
{"formula": "Mg2ZrTi", "space_group": "P4mm", "property": "electric field gradients and quadrupole couplings", "method": {"name": "r²SCAN", "program": "dft", "known_error": "In our tests on 74 crystals, none a known magnet or with a U, 83 quadrupole couplings lay typically 10% from the measured ones, but small ones can be far off, and in four salts with nearly degenerate d orbitals Fe's Mössbauer splittings were mostly 1.6 to 3 times too large."}, "notes": ["The gradients are for atoms at rest. Vzz is the tensor's principal value of largest size. A coupling is the size of eQVzz/h, for the isotope's tabulated quadrupole moment Q (Stone, IAEA, INDC(NDS)-0833, 2021). A site's number counts its element's sites in the structure's order.", "The gradients are those of the magnetic state, whose order, uneven filling of the orbitals or slight distortion can give a site a gradient or an asymmetry that the structure's symmetry forbids. Where it makes a site's atoms differ, the largest is given. An NQR line leaves out the hyperfine field of that order, which would split it."], "caution": "Some of these results are doubtful; see the notes after them.", "structure": {"cell": {"a": 2.989, "c": 9.547}, "sites": [["Mg", "1a", 0, 0, 0], ["Mg", "1b", 0.5, 0.5, 0.2584], ["Zr", "1a", 0, 0, 0.5293], ["Ti", "1b", 0.5, 0.5, 0.7489]], "relaxed_in": "r²SCAN", "starting_structure": "a calculated one from the Alexandria database"}, "values": {"sites": {"Mg1": {"Vzz_1e21_V_per_m2": -0.93, "asymmetry": 0.0, "isotope": "25Mg", "quadrupole_coupling_size_MHz": 4.48, "highest_NQR_line_MHz": 1.34}, "Mg2": {"Vzz_1e21_V_per_m2": -1.07, "asymmetry": 0.0, "isotope": "25Mg", "quadrupole_coupling_size_MHz": 5.16, "highest_NQR_line_MHz": 1.55}, "Zr": {"Vzz_1e21_V_per_m2": -3.71, "asymmetry": 0.0, "isotope": "91Zr", "quadrupole_coupling_size_MHz": 15.8, "highest_NQR_line_MHz": 4.74}, "Ti": {"Vzz_1e21_V_per_m2": -0.48, "asymmetry": 0.0, "Vzz_axis": "along c", "isotope": "49Ti", "quadrupole_coupling_size_MHz": 2.87, "highest_NQR_line_MHz": 0.616}}}, "ground_state": {"method": "r²SCAN", "program": "dft", "energy_above_hull_meV_per_atom": 36, "magnetic_order": "ferromagnetic", "kind_of_order_is_decided_in_this_method": false}, "notes_on_the_results": {"notes": ["At Mg1, Mg2 and Zr, a coarser mesh of k-points may change the gradient by up to a quarter, or by 0.04 × 10²¹ V/m² where it is small.", "The remaining notes are on the crystal's structure and ground state.", "The magnetic order is undecided, since the lowest states are too close to rank with confidence. DFT often gives a metal weak moments that the real one lacks, so this one's may not be real."]}, "run_times": {"this_property": ["r²SCAN single point with electric field gradients, 2 runs (4 atoms, spin-polarised): 46 s (4,332 k-points) and 95 s (11,664 k-points) on 16 vCPUs (AMD EPYC)."]}}